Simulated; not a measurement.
{"formula": "KAl3(SO4)2(OH)6", "space_group": "R-3m", "property": "a first look at the mean thermal expansion and, from orthorhombic up, each axis's", "method": {"name": "quasi-harmonic phonons in a learned potential, starting from the crystal as relaxed in r²SCAN", "program": "the learned potential PET-OMat", "settings": {"potential": "PET-OMat"}, "run_in": "PET-OMat", "in_general": "The potential, not DFT, relaxes the crystal, whose phonons are calculated with it pulled and pushed. Grüneisen's relation gives the expansion, at the volume of 0 K. A potential's phonons can change erratically with strain. Which axis expands most is often wrong. The potential gives the forces and stresses. Our own scripts relax the crystal and take its compliance and force constants by finite differences, phonopy interpolates those, and the scripts sum over the modes."}, "structure": {"cell": {"a": 6.993, "c": 17.244}, "sites": [["K", "3a", 0, 0, 0], ["Al", "9d", 0.5, 0, 0.5], ["H", "18h", 0.1372, 0.8628, 0.5537], ["S", "6c", 0, 0, 0.3035], ["O", "6c", 0, 0, 0.388], ["O", "18h", 0.1153, 0.8847, 0.726], ["O", "18h", 0.1261, 0.8739, 0.1403]], "relaxed_in": "r²SCAN", "starting_structure": "a measured one from the Crystallography Open Database"}, "values": {"mean_linear_thermal_expansion_at_300_K_by_a_learned_potential_in_10⁻⁶/K": null, "mean_linear_thermal_expansion_from_300_to_1000_K_by_a_learned_potential_in_10⁻⁶/K": null, "mean_Grüneisen_parameter_at_300_K_by_a_learned_potential": null, "thermal_pressure_coefficient_at_300_K_by_a_learned_potential_in_MPa/K": null, "Reuss_bulk_modulus_at_300_K_by_a_learned_potential_in_GPa": null, "heat_capacity_at_constant_pressure_at_300_K_by_a_learned_potential_in_J/(K·mol_of_atoms)": null, "thermal_expansion_along_a_at_300_K_by_a_learned_potential_in_10⁻⁶/K": null, "thermal_expansion_along_b_at_300_K_by_a_learned_potential_in_10⁻⁶/K": null, "thermal_expansion_along_c_at_300_K_by_a_learned_potential_in_10⁻⁶/K": null}, "notes_on_the_results": {"notes": ["Thermal expansion, quasi-harmonic to first order, in the learned potential PET-OMat, which learned PBE. The potential itself relaxed the crystal, to 9.82 Å³ per atom, and every value here is for that structure, which DFT didn't relax. The expansion isn't settled, since some modes change so steeply with strain that the approximation fails by 300 K, as it does near a soft mode or in a very anharmonic crystal. Taken at face value it gives a mean linear coefficient of 29.9 × 10⁻⁶/K. The numbers that follow may be far off, and aren't counted as results. The phonons are on a dense mesh, with the crystal pulled and pushed a little. The axes are those of its cell in R-3m, with a = 7.05 and c = 17.77 Å. The values along them are very unsure: the length of our pulls alone can part two equivalent directions by 10 × 10⁻⁶/K, as it did when hcp Zr was treated as orthorhombic. It leaves out electrons, spins, defects, melting and other changes of phase, and any anharmonicity beyond the modes' shift with strain.", "At 300 K the mean linear coefficient is 29.9 × 10⁻⁶/K: 2.5 across c and 84.7 along c. The mean coefficient is 18.6 at 100 K and 26.1 at 200 K. By 400 K its length along an axis has changed by over 1.7%, beyond which this first-order theory isn't trusted. At face value, and if the crystal stays solid, it gives an average of 34.0 from 300 to 1000 K, which isn't counted as a result. The modes and the stiffness are kept as at 0 K, so a real crystal's coefficient usually rises further when hot.", "At 300 K the coefficient is the mean Grüneisen parameter, 1.39, times the heat capacity, 2.42 J/(K cm³), over three times the bulk modulus, 37.4 GPa by Reuss's bound, all at the volume that zero-point motion gives at 0 K. The first two multiply to the thermal pressure coefficient, by which the pressure rises at fixed volume: 3.36 MPa/K.", "The lowest third of the modes, at 193 cm⁻¹ on average and with 66% of their kinetic energy on O, have a Grüneisen parameter of 2.14, and add 24.4 × 10⁻⁶/K to the mean coefficient. For the middle third (505 cm⁻¹, 63% on O) those are 0.52 and 4.1, and for the highest (1550 cm⁻¹, 54% on H) 0.60 and 1.4.", "If the cell were held, the thermal pressure would grow by 1.79 across c and 3.93 along c, in MPa/K. The compliances that turn that into strain, at the volume of 0 K, are S₁₁ + S₁₂ = 5.35, S₁₃ = −1.79 and S₃₃ = 23.2 per TPa.", "Zero-point motion changes the static crystal's volume by +1.49%, and warming to 300 K by a further +1.82%. That takes the bulk modulus from the static crystal's 43.2 GPa to 29.2. The heat capacity at 300 K is 14.5 J/(K·mol of atoms) at constant volume, and 15.0 at constant pressure."]}, "run_times": {"this_calculation": ["The learned potential PET-OMat, relaxation (26 atoms): 13 s on 4 vCPUs (AMD EPYC).", "The learned potential PET-OMat, relaxation, and quasi-harmonic phonons in supercells (26-atom unit cell): 5.2 min on 4 vCPUs (AMD EPYC).", "Together these used 22 vCPU-minutes."]}}